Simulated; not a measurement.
{"formula": "InGa2Al", "space_group": "P4/mmm", "property": "relaxed structure and formation energy", "method": {"name": "r²SCAN", "program": "dft", "known_error": "On alloys and other crystals with few anions or none in our tests, it missed measured formation enthalpies by 0.05 eV per atom and volumes by 1.5% on average. Its competing phases and elements may have used any of our builds. Put on one zero, their energies agreed within 0.13 meV per atom in nine of ten, but about one magnetic run in fifty ended in another state."}, "notes": ["A learned potential took the relaxation's first steps, and DFT finished it. No distortion of lower symmetry was looked for, except any that an order of spins or orbitals brings, so the crystal may be unstable against one.", "The hull is built from a list of measured and predicted phases of these elements, in the same method. Most of those were relaxed by a learned potential and then loosely by DFT, which in a few left the potential's cell as it was.", "The states at the Fermi level are averaged over about 0.1 eV.", "The formation energy is relative to tetragonal In, α-Ga and fcc Al.", "Our list of phases has no other structure of this formula, so none was compared."], "values": {"formation_energy_eV_per_atom": 0.119, "energy_above_hull_meV_per_atom": 119, "cohesive_energy_eV_per_atom": 2.8, "band_gap_eV": 0.0, "states_at_fermi_level_per_eV_per_atom": 0.41, "unenhanced_sommerfeld_coefficient_mJ_per_K2_per_mol_of_atoms": 0.97, "density_g_per_cm3": 5.99, "volume_Å3_per_atom": 19.5, "magnetic_order": "none", "dimensions_of_bonding": 3, "is_polar": false, "nearest_neighbours_Å": {"Ga–Al": 2.83, "In–In": 3.03}, "neighbours": {"In": "4 In at 3.03 Å and 8 Ga at 3.22 Å [cuboctahedron]", "Ga": "4 Al at 2.83 Å, 4 Ga at 3.03 Å and 4 In at 3.22 Å", "Al": "8 Ga at 2.83 Å and 4 Al at 3.03 Å [cuboctahedron]"}, "lowest_mixture_of_other_formulas": [{"formula": "Ga", "share_of_atoms": 0.5}, {"formula": "Al", "share_of_atoms": 0.25}, {"formula": "In", "share_of_atoms": 0.25}], "energy_above_that_mixture_meV_per_atom": 119}, "structure": {"cell": {"a": 3.031, "c": 8.491}, "sites": [["In", "1a", 0, 0, 0], ["Ga", "2h", 0.5, 0.5, 0.2826], ["Al", "1b", 0, 0, 0.5]], "relaxed_in": "r²SCAN", "before_relaxation": {"source": "a calculated one from the Alexandria database", "space_group": "P4/mmm", "cell": {"a": 3.112, "c": 8.436}, "sites": [["In", "1a", 0, 0, 0], ["Ga", "2h", 0.5, 0.5, 0.2878], ["Al", "1b", 0, 0, 0.5]]}}, "notes_on_the_results": {"notes": ["No lower state came from starting with parallel or opposed spins."]}, "run_times": {"relaxation_and_ground_state": ["The learned potential PET-MAD, first guess at the structure, which DFT may not use (4 atoms): 13 s on 4 vCPUs (Intel Xeon).", "r²SCAN single point, 10 runs: from 5 s (4 atoms, 392 k-points, light settings) to 10 s (8 atoms, 200 k-points, spin-polarised, light settings) on 4 vCPUs (AMD EPYC), summing to 68 s.", "r²SCAN relaxation (4 atoms, 486 k-points, 10 steps): 11 s on 4 vCPUs (AMD EPYC).", "r²SCAN relaxation (4 atoms, 2,704 k-points, 8 steps): 14 s on 16 vCPUs (AMD EPYC).", "r²SCAN single point with band energies (4 atoms, 588 k-points, bands at 256 k-points): 8 s on 4 vCPUs (AMD EPYC).", "Together these used 10 vCPU-minutes."]}}